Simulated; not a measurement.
{"formula": "CsZrF5", "space_group": "P4/mmm", "property": "relaxed structure and formation energy", "method": {"name": "r²SCAN", "program": "dft", "known_error": "On oxides and halides in our tests, it missed measured formation enthalpies by 0.07 eV per atom and volumes by 1% on average. Its competing phases and elements may have used any of our builds. Put on one zero, their energies agreed within 0.13 meV per atom in nine of ten, but about one magnetic run in fifty ended in another state."}, "notes": ["A learned potential took the relaxation's first steps, and DFT finished it. No distortion of lower symmetry was looked for, except any that an order of spins or orbitals brings, so the crystal may be unstable against one.", "The hull is built from a list of measured and predicted phases of these elements, in the same method. Most of those were relaxed by a learned potential and then loosely by DFT, which in a few left the potential's cell as it was.", "In our tests the cohesive energies of 22 transition metals missed by 0.4 eV per atom on average, and a compound carries its elements' errors in proportion.", "A label such as F1 counts that element's sites, in the structure's order.", "The formation energy is relative to bcc Cs, ω-Zr (lower in r²SCAN than its usual form) and F₂ molecules.", "The gap of a halide in r²SCAN is typically 25 to 35% too narrow, by our tests."], "structure": {"cell": {"a": 6.043, "c": 4.188}, "sites": [["Cs", "1a", 0, 0, 0], ["Zr", "1d", 0.5, 0.5, 0.5], ["F", "1c", 0.5, 0.5, 0], ["F", "4k", 0.2679, 0.2679, 0.5]], "relaxed_in": "r²SCAN", "before_relaxation": {"source": "a calculated one from the Alexandria database", "space_group": "Imma", "cell": {"a": 8.474, "b": 8.686, "c": 8.678}, "sites": [["Cs", "4e", 0, 0.25, 0.7473], ["Zr", "4c", 0.25, 0.25, 0.25], ["F", "4e", 0, 0.25, 0.2584], ["F", "8g", 0.25, 0.0182, 0.25], ["F", "8i", 0.2432, 0.25, 0.0181]]}}, "values": {"formation_energy_eV_per_atom": -3.78, "energy_above_hull_meV_per_atom": 68, "cohesive_energy_eV_per_atom": 5.32, "band_gap_eV": 6.72, "gap_is_direct": true, "least_direct_gap_eV": 6.72, "density_g_per_cm3": 3.47, "volume_Å3_per_atom": 21.85, "magnetic_order": "none", "dimensions_of_bonding": 3, "is_polar": false, "nearest_neighbours_Å": {"Zr–F": 1.98, "Cs–F": 3.1}, "neighbours": {"Cs": "8 F at 3.10 Å [distorted CsF₈ cube]", "Zr": "6 F (4 at 1.98 and 2 at 2.09 Å) [ZrF₆ octahedron]", "F1": "2 Zr at 2.09 Å (180° apart)", "F2": "1 Zr at 1.98 Å and 2 Cs at 3.10 Å"}, "lowest_mixture_of_other_formulas": [{"formula": "Cs2ZrF6", "space_group": "P-3m1", "share_of_atoms": 0.643, "formation_energy_eV_per_atom": -3.694, "structure_is_from": "the Materials Project"}, {"formula": "ZrF4", "space_group": "P2_1/c", "share_of_atoms": 0.357, "formation_energy_eV_per_atom": -4.045, "structure_is_from": "the Materials Project"}], "energy_above_that_mixture_meV_per_atom": 40}, "notes_on_the_results": {"notes": ["The crystal's relaxation began in space group Imma with 14 atoms in the primitive cell, and ended within 0.03 Å of the higher symmetry of space group P4/mmm.", "Through its 6 F, Zr shares corners with 2 Zr (Zr–F–Zr 180°). That count leaves out Cs.", "The crystal lies 68 meV per atom above another structure of this formula, one built by analogy with a form of CsTbF₅, in space group Cmce. That structure has a formation energy of −3.848 eV per atom and 16.1 Å³ per atom, and is listed with 28 atoms in its primitive cell. On its own mesh of k-points, that structure's gap is 6.8 eV in r²SCAN.", "No moments survive from a start with parallel spins.", "The band gap is direct, at Γ. The valence bands are as high at Z, to within 0.01 eV."]}, "run_times": {"relaxation_and_ground_state": ["The learned potential PET-MAD, first guess at the structure, which DFT may not use (14 atoms): 10 s on 4 vCPUs (Intel Xeon).", "r²SCAN single point, 3 runs: from 14 s (7 atoms, 54 k-points, spin-polarised) to 16 s (14 atoms, 32 k-points, spin-polarised) on 4 vCPUs (Intel Xeon), summing to 44 s.", "r²SCAN relaxation, 2 runs: 6 s (7 atoms, 54 k-points, 2 steps) and 25 s (14 atoms, 32 k-points, 9 steps) on 4 vCPUs (Intel Xeon).", "r²SCAN relaxation (14 atoms, 5×5×5 k-mesh, 2 steps): 14 s on 16 vCPUs (Intel Xeon).", "r²SCAN single point with band energies, 2 runs (7 atoms, 54 k-points): 7 s (bands at 16 k-points) and 10 s (bands at 57 k-points) on 4 vCPUs (Intel Xeon).", "Together these used 11 vCPU-minutes."]}}